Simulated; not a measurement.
{"formula": "Cu2NiF8", "space_group": "P2_1/c", "property": "relaxed structure and formation energy", "method": {"name": "r²SCAN+U (U = 2.4 eV on Ni)", "program": "dft", "known_error": "On oxides and halides with a U in our tests, it missed measured formation enthalpies by 0.03 eV per atom and volumes by 1% on average. Its competing phases and elements may have used any of our builds. Put on one zero, their energies agreed within 0.13 meV per atom in nine of ten, but about one magnetic run in fifty ended in another state."}, "notes": ["The hull is built from a list of measured and predicted phases of these elements, in the same method. Most of those were relaxed by a learned potential and then loosely by DFT, which in a few left the potential's cell as it was.", "The energies of the metals with a U, and of O₂, F₂ and Cl₂, each have a shift that is fitted to measured formation enthalpies.", "In our tests on fluorides of Cr and Co, the method favoured the metal's higher valence by about 0.2 eV per metal atom, which bears on the energy above the hull.", "A label such as F1 counts that element's sites, in the structure's order.", "The formation energy is relative to fcc Cu, Ni's fitted energy and F₂'s fitted energy.", "Our list of phases has no other structure of this formula, so none was compared.", "In our tests on five chlorides and bromides, the gap in r²SCAN with a U was up to 1.5 eV too narrow. We have tested no fluoride, whose gap may be several eV too narrow.", "r²SCAN+U can choose the wrong magnetic order, or give one to a crystal that really has none."], "caution": "Some of these results are doubtful; see the notes after them.", "values": {"formation_energy_eV_per_atom": -1.755, "energy_above_hull_meV_per_atom": 95, "band_gap_eV": 0.94, "gap_is_direct": false, "least_direct_gap_eV": 1.02, "density_g_per_cm3": 4.36, "volume_Å3_per_atom": 11.71, "magnetic_order": "antiferromagnetic", "kind_of_order_is_decided_in_this_method": false, "net_moment_μB_per_formula_unit": 0.0, "dimensions_of_bonding": 3, "is_polar": false, "nearest_neighbours_Å": {"Cu–F": 1.75, "Ni–F": 1.96}, "neighbours": {"Cu": "5 F (1 at 1.75, 3 at 1.77 and 1 at 2.46 Å) [CuF₄ square; 1 more F at 2.55 Å]", "Ni": "6 F (2 at 1.96 and 4 at 1.99 Å) [NiF₆ octahedron, angles 82 to 98°]", "F1": "1 Cu at 1.77 Å and 1 Ni at 1.99 Å (Cu–F–Ni 135°)", "F2": "1 Cu at 1.77 Å and 1 Ni at 1.96 Å (Cu–F–Ni 131°)", "F3": "1 Cu at 1.77 Å and 1 Ni at 1.99 Å (Cu–F–Ni 136°)", "F4": "2 Cu at 1.75 and 2.46 Å (103° apart)"}, "shortest_distances_of_other_pairs_Å": {"Cu–Cu": 3.32, "Cu–Ni": 3.41}, "lowest_mixture_of_other_formulas": [{"formula": "CuF3", "space_group": "R-3c", "share_of_atoms": 0.727, "formation_energy_eV_per_atom": -1.678, "structure_is_from": "our own calculations"}, {"formula": "NiF2", "space_group": "P4_2/mnm", "share_of_atoms": 0.273, "formation_energy_eV_per_atom": -2.309, "structure_is_from": "the Materials Project"}], "energy_above_that_mixture_meV_per_atom": 95}, "structure": {"cell": {"a": 5.248, "b": 4.923, "c": 10.528, "beta": 108.73}, "sites": [["Cu", "4e", 0.3701, 0.2422, 0.3151], ["Ni", "2a", 0, 0, 0], ["F", "4e", 0.0806, 0.2012, 0.1725], ["F", "4e", 0.1672, 0.219, 0.4209], ["F", "4e", 0.3404, 0.7113, 0.543], ["F", "4e", 0.4289, 0.7521, 0.2892]], "relaxed_in": "r²SCAN+U (U = 2.4 eV on Ni)", "before_relaxation": {"source": "a guess, made by putting other elements into another crystal's structure, and relaxing or resizing it with learned potentials", "space_group": "P2_1/c", "cell": {"a": 5.275, "b": 5.169, "c": 10.394, "beta": 108.81}, "sites": [["Cu", "4e", 0.3891, 0.2304, 0.3188], ["Ni", "2a", 0, 0, 0], ["F", "4e", 0.1007, 0.1791, 0.1735], ["F", "4e", 0.181, 0.2416, 0.4255], ["F", "4e", 0.3184, 0.717, 0.5382], ["F", "4e", 0.4036, 0.6743, 0.2816]]}}, "notes_on_the_results": {"notes": ["DFT reaches this structure both by itself and after a learned potential has taken the relaxation's first steps. No distortion of lower symmetry was looked for, except any that an order of spins or orbitals brings, so the crystal may be unstable against one.", "The lowest orders that were compared lie within 1 meV per magnetic atom of each other, so in this method the crystal would order only below about 10 K, if at all, unless other pairs of spins couple more strongly.", "The crystal's relaxation moved far from the starting structure.", "Through its 5 F, Cu shares corners with 2 Cu (Cu–F–Cu 103°) and 3 Ni. Through its 6 F, Ni shares corners with 6 Cu.", "The magnetic order is undecided, since the lowest states are too close to rank with confidence.", "Occupations of the d shells' natural orbitals, out of 1 for each spin, with U = 2.4 eV on Ni: Ni, majority 1.00 × 2, 0.99, 0.98, 0.97 and minority 1.00, 0.99, 0.98, 0.11 × 2.", "The band gap is indirect, from the zone-boundary point k = (0, 0.5, 0.5) to the zone-boundary point k = (0.5, 0, 0). The least direct gap lies at the zone-boundary point k = (0.5, 0.5, 0). Here k is in the reciprocal axes of the conventional cell."]}, "run_times": {"relaxation_and_ground_state": ["The learned potential PET-OMat, first guess at the structure, which DFT may not use (22 atoms): 19 s on 4 vCPUs (AMD EPYC).", "r²SCAN+U single point, 3 runs (22 atoms): from 13 s (48 k-points, light settings) to 33 s (40 k-points, spin-polarised) on 4 vCPUs (AMD EPYC), summing to 75 s.", "r²SCAN+U single point, 15 runs: from 9 s (22 atoms, 48 k-points, spin-polarised, light settings) to 32 s (22 atoms, 144 k-points, spin-polarised) on 16 vCPUs (AMD EPYC), summing to 5.2 min.", "r²SCAN+U relaxation, 5 runs (22 atoms): from 18 s (72 k-points, spin-polarised, 2 steps) to 29 s (72 k-points, 9 steps) on 16 vCPUs (AMD EPYC), summing to 1.9 min.", "r²SCAN+U single point with band energies, 3 runs (22 atoms, 144 k-points, spin-polarised): from 31 s (bands at 15 k-points) to 93 s (bands at 257 k-points) on 16 vCPUs (AMD EPYC), summing to 3.0 min.", "Together these used 2.8 vCPU-hours."]}}